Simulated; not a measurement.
{"formula": "Zr5Sb3S", "space_group": "P6_3/mcm", "property": "dilute substitutional solute", "of": {"solute": "Mn"}, "method": {"name": "r²SCAN supercell, relaxed in a fixed cell and corrected for its strain", "program": "dft", "known_error": "In pure non-magnetic metals, plain r²SCAN missed 22 measured heats of solution by 0.13 eV on average and up to 0.5, 32 changes of volume by 0.6 Å³ and up to 3.8, with transition metals' the worst, and 18 bindings with a vacancy by 0.07 eV and up to 0.2, and all three heats at saturation were 0.3 to 0.7 eV too high; no compound was checked."}, "notes": ["One atom of Mn took the place of one of Zr or Sb or S in a supercell of 54 atoms that repeats every 10.4 Å, and the atoms were relaxed in the fixed cell. Each of four unlike sites was calculated.", "An element's sites are numbered in the order in which the structure lists them.", "The values leave out spin–orbit coupling."], "structure": {"cell": {"a": 8.463, "c": 6.089}, "sites": [["Zr", "4d", "1/3", "2/3", 0], ["Zr", "6g", 0.2507, 0, 0.25], ["Sb", "6g", 0.6022, 0, 0.25], ["S", "2b", 0, 0, 0]], "relaxed_in": "r²SCAN", "starting_structure": "a calculated one from the Materials Project"}, "values": {"replaces": "Zr", "site": ["Zr", "4d", "1/3", "2/3", 0], "heat_of_solution_from_its_element_eV": 0.55, "chemical_potential_of_the_replaced_atom_for_that_heat_from_its_element_eV": -0.96, "heat_of_solution_at_saturation_eV": 0.55, "change_of_volume_Å3_per_solute_atom": -3.6, "solute_moment_μB": 4.0}, "ground_state": {"method": "r²SCAN", "program": "dft", "energy_above_hull_meV_per_atom": 0, "magnetic_order": "none"}, "notes_on_the_results": {"notes": ["Its heat of solution on Zr1 is 0.55 eV, counted from antiferromagnetic δ-Mn (space group Im-3m, lower in r²SCAN than its usual form). That is for the growth of the host that favours the solute most, with a chemical potential, counted from the element at 0 K, of −0.96 eV for Zr, in equilibrium with solid ZrS (structure by analogy) and solid ZrSb from the Materials Project. The heat would be 0.61 eV on Sb, 0.73 eV on S and 0.91 eV on Zr2, in the growth that favours each. So those differences needn't be site preferences. The Mn prefers the site of Zr1 to that of Sb by 0.37 eV where the host is grown poorest in Zr, and the site of Sb to that of S by 0.12 eV where it is poorest in Sb or S. None of the compounds of Mn that were calculated would form first in that growth, so the heat at saturation is the same. The higher the heat at saturation, the less dissolves.", "With the Mn on Zr1, relaxing moves the nearest atoms: 6 Sb by 0.04 Å inwards; 8 Zr by under 0.01 Å on average. The Mn stays on the site, and as nearest neighbours has 6 Sb at 2.96 Å and 8 Zr at 3.01 to 3.58 Å. By the cell's stress and the host's bulk modulus, each atom of Mn would shrink the crystal by 3.6 Å³, or 17% of a mean atom's volume. The Mn has a moment of 4.02 μB. A real solute's may fluctuate or be screened, which this calculation can't show, and its size and heat depend on it. The cell has a net moment of 3.71 μB, along the solute's.", "On Sb the Mn would change the volume by −2.7 Å³, has a moment of 3.97 μB, and has 9 Zr at 2.90 to 3.25 Å and 2 Sb at 3.28 Å. On S it would change the volume by +0.0 Å³, has a moment of 2.60 μB, and has 6 Zr at 2.65 Å and 2 S at 2.77 Å. On Zr2 it would change the volume by −0.7 Å³, has a moment of 3.97 μB, and has 2 S at 2.55 to 2.99 Å and 4 Sb at 2.81 to 2.95 Å.", "No site between the atoms was calculated. Each cell was relaxed again after the Mn had been pushed 0.3 Å off its place, so that no symmetry could hold it. That gained no more than 0.02 eV. A lower form may still have been missed. Zero-point motion and the entropy of vibrations are left out."]}, "run_times": {"this_property": ["Choice of a supercell: 3 s on 16 vCPUs (AMD EPYC).", "r²SCAN single point, 11 runs: from 18 s (18 atoms, 384 k-points) to 5.8 min (54 atoms, 128 k-points, spin-polarised) on 16 vCPUs (AMD EPYC), summing to 22 min.", "r²SCAN relaxation in a fixed cell, 16 runs (54 atoms, 3×3×3 k-mesh): from 22 s (4 steps) to 7.0 min (spin-polarised, 7 steps) on 16 vCPUs (AMD EPYC), summing to 37 min.", "Together these used 16 vCPU-hours.", "Its runs, timed or not, include those on the perfect crystal, but not any shared ones behind its elements' energies and its competing phases."]}}